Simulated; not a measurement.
{"formula": "LiTaO3", "space_group": "R3c", "property": "a dopant's or impurity's charge states, levels and formation energy", "of": {"defect": "interstitial Al"}, "series": ["Guests between the atoms in LiTaO3 (R3c)", "Al between the atoms in different crystals"], "results": {"r²SCAN": {"method": {"name": "r²SCAN supercell at one k-point, searched from several starting structures in PBEsol, corrected for its size, and set against HSE06's band edges, with the energies of the states that are stable or nearly so from a larger supercell of 190 atoms", "program": "VASP 6.6.1 for the supercells and the alignment of the band edges, and our DFT code for the host's permittivities, gap in HSE06 and competing phases, with our own scripts for the search, the relaxations and the size correction", "known_error": "As it's run here, against 10 measured levels of interstitials (all in Si or Ge), this method was 0.08 eV off on average, or 7% of the gap (18% at worst), where guessing mid-gap is 27% off. Any that it didn't find in the gap (2) count as at its edge. That passed our mark. The tests of the method as it's run here weren't blind: the calculation, and our rules for which values count, were refined after results on those cases had been seen, though nothing was fitted to them. Formation energies were checked only for 8 interstitial 3d metals in Si, and were 0.43 eV (16%) from measured ones on average, and mostly too low.", "formation_energies": "They are VASP's, all raised by 0.03 eV, which is our DFT code's difference from it on single points at a charge of +3, each with its own elements. That is because VASP's PAW files here are lighter."}, "values": {"host_band_gap_in_HSE06_eV": 5.44, "stable_charges": [3, 2, 1], "further_charges_may_be_stable": true, "transition_levels": [{"charges": "+3/+2", "rests_on": "the carrier's orbital in the distorted cell without it, which avoids self-interaction", "above_valence_band_eV": 4.89, "below_conduction_band_eV": 0.54}, {"charges": "+2/+1", "above_valence_band_eV": null, "below_conduction_band_eV": null}], "formation_energy_with_fermi_level_at_valence_band_top_eV": {"+3": -11.27, "+2": -6.38, "+1": null}, "formation_energy_with_fermi_level_in_mid_gap_eV": -3.12, "growth_for_these_energies": {"favours_the_defect": "most", "chemical_potentials_from_elements_at_0_K_eV": {"Al": -1.71}, "in_equilibrium_with": ["solid LiTaO₂ (structure by analogy)", "solid LiTa₄O₈ (structure by analogy)", "solid LiAl₅O₈ from the Materials Project"]}, "unpaired_electrons": {"+3": 0, "+2": 1}, "capture_of_a_carrier": {"charge_before": 2, "captures": "hole", "zero_phonon_line_eV": 4.89, "relaxation_energy_eV": 0.56, "mean_phonon_energy_meV": 88, "huang_rhys_factor": 6.3, "classical_barrier_to_nonradiative_capture_eV": 8.46, "emission_peak_if_radiative_eV": 4.34, "emission_width_at_300_K_eV": 0.54}}, "bader_charges": {"method": "Bader's partition of r²SCAN's density in our DFT code, on VASP's structures and spins, in units of e. They are usually much smaller than formal charges.", "by_the_cell's_charge": {"+3": {"guest": 2.6, "nearest_neighbours": [{"element": "O", "count": 6, "mean_charge": -1.43, "in_the_perfect_crystal": -1.32}]}}}, "second_code": {"method": "Our DFT code repeated the stable states in r²SCAN as single points on VASP's structures and spins, with its own PAW files and its own energies of the elements. It then searched each for a lower electronic state, with the spin free and the atoms held. The structures, the band edges, any change in a larger supercell and any hydrogen-like estimate are taken from the first calculation, so those aren't checked. For a localised carrier only the closed shell at its structure was repeated, since its energy is taken from that.", "levels_above_valence_band": {"(+3/+2)": {"VASP_eV": 4.89, "dft_eV": 4.91, "difference_as_percent_of_the_gap": 0.2}}, "formation_energy_from_the_elements_in_mid_gap": {"VASP_eV": -4.86, "dft_eV": -4.83, "difference_as_percent": 0.6}, "search_by_charge": {"+3": "It found no state more than 0.05 eV lower."}}}, "HSE06": {"method": {"name": "HSE06 supercell at one k-point, with the atoms relaxed from where r²SCAN left them after a search in PBEsol, and corrected for its size, with r²SCAN's changes of energy in a larger supercell of 190 atoms", "program": "Our DFT code, after the semilocal runs in VASP 6.6.1, with our own scripts for the search, the relaxations and the size correction", "known_error": "As it's run here, against 9 measured levels of interstitials (all in Si or Ge), this method was 0.13 eV off on average, or 12% of the gap (28% at worst), where guessing mid-gap is 26% off. Any that it didn't find in the gap (2) count as at its edge. That missed our pass mark, since it lacked over a fifth of the levels. It gave no value for 1 more. The tests of the method as it's run here weren't blind: the calculation, and our rules for which values count, were refined after results on those cases had been seen, though nothing was fitted to them."}, "values": {"host_band_gap_eV": 5.43, "stable_charges": null, "transition_levels": [{"charges": "+3/+2", "above_valence_band_eV": 5.1, "below_conduction_band_eV": 0.33, "doubt": "One of its states may have a widely spread carrier, so it is less sure"}, {"charges": "+2/+1", "above_valence_band_eV": null, "below_conduction_band_eV": null}, {"charges": "+1/0", "above_valence_band_eV": null, "below_conduction_band_eV": null}]}}, "DD-RSH-CAM": {"method": {"name": "DD-RSH-CAM supercell at one k-point, with the atoms relaxed from where r²SCAN left them after a search in PBEsol, and corrected for its size, with r²SCAN's changes of energy in a larger supercell of 190 atoms", "program": "Our DFT code, after the semilocal runs in VASP 6.6.1, with our own scripts for the search, the relaxations and the size correction", "known_error": "As it's run here, against 9 measured levels of interstitials (all in Si or Ge), this method was 0.23 eV off on average, or 20% of the gap (54% at worst), and mostly too high, where guessing mid-gap is 26% off. Any that it didn't find in the gap (2) count as at its edge. That missed our pass mark, since it lacked over a fifth of the levels. It gave no value for 1 more. The tests of the method as it's run here weren't blind: the calculation, and our rules for which values count, were refined after results on those cases had been seen, though nothing was fitted to them."}, "values": {"host_band_gap_eV": 6.54, "stable_charges": null, "transition_levels": [{"charges": "+3/+2", "above_valence_band_eV": 5.82, "below_conduction_band_eV": 0.72}, {"charges": "+2/+1", "above_valence_band_eV": null, "below_conduction_band_eV": null}, {"charges": "+1/0", "above_valence_band_eV": null, "below_conduction_band_eV": null}], "capture_of_a_carrier": {"charge_before": 2, "captures": "hole", "zero_phonon_line_eV": 5.82, "relaxation_energy_eV": 0.69, "mean_phonon_energy_meV": 95, "huang_rhys_factor": 7.3, "classical_barrier_to_nonradiative_capture_eV": 9.61, "emission_peak_if_radiative_eV": 5.14, "emission_width_at_300_K_eV": 0.62}}}}, "agreement": "This defect has no settled list of stable charges in HSE06 or DD-RSH-CAM, so the functionals aren't compared on those, or on whether it has donor or acceptor levels. The one level that can be compared is (+3/+2): r²SCAN, HSE06 and DD-RSH-CAM put it 90%, 94% and 89% of the way up their gaps, and differ by 5% of the gap. Levels that aren't settled in r²SCAN, HSE06 and DD-RSH-CAM are left out of this comparison, and may differ more. These results aren't independent: the hybrids start from r²SCAN's structures and spins, or from each other's, and try no other charge, and r²SCAN takes HSE06's band edges.", "formation_energy_from_the_elements_in_mid_gap": {"about": "The guest comes from its element at 0 K, and any atom that it replaces returns to its own, so no compound limits their chemical potentials. The Fermi level is in the middle of HSE06's gap, and each method has its own lowest charge there. The elements have r²SCAN's structures and magnetic orders in each method, but for weak moments and moves worth under 0.05 eV, and any change that r²SCAN found in a larger supercell is added in each. Unless it's noted otherwise, the r²SCAN and rev-vdW-DF2 values are VASP's, shifted by our DFT code's difference from it on single points in r²SCAN. The HSE06 value comes from the same code and supercells as its levels, with no dispersion forces. The rev-vdW-DF2 value comes from single points in VASP on r²SCAN's structures and spins, at each charge within 0.5 eV of the lowest in r²SCAN. HSE06's and rev-vdW-DF2's formation energies haven't been checked against measurements.", "r²SCAN": {"program": "VASP, shifted towards our DFT code", "charge": 3, "energy_eV": -4.83}, "HSE06": {"program": "our DFT code", "charge": 3, "energy_eV": -4.87, "by_charge_with_fermi_level_at_valence_band_top_eV": {"+3": -13.01, "+2": -7.92}}, "rev-vdW-DF2": {"program": "VASP, shifted towards our DFT code", "charge": 3, "energy_eV": -4.53}, "agreement": {"on_the_sign": "they agree", "spread_eV": 0.34, "spread_as_percent_of_the_mean_size": 7}}, "explaining_quantities": {"about": "These are for the first supercell, and the charges that came out stable, except those whose energy is only an estimate. Each functional relaxes from the last one's structure, and stops once it's predicted to gain under 8 meV more (16 in r²SCAN, after its first step), so distances may be a few hundredths of an Å off its own minimum, or still the last one's. One k-point can split bonds that should be equal, by as much as 6% for a soft centre in a narrow gap, and so a splitting of that size doesn't show a real distortion. A guest's move off its site may be false too. Orbitals are Kohn–Sham ones at the supercell's one k-point, which misses the band edges, and count from that functional's own valence-band top with no correction for the cell's charge, so they aren't transition levels. The nearest atoms needn't all be bonded.", "host_band_edges_on_r²SCAN's_structure_with_the_mean_potentials_aligned": {"r²SCAN": {"valence_band_top_eV": 0.0, "conduction_band_bottom_eV": 4.33}, "HSE06": {"valence_band_top_eV": -0.72, "conduction_band_bottom_eV": 4.71}}, "host_static_permittivity_in_r²SCAN_principal_values": [34.2, 39.5, 39.5], "r²SCAN": {"moments_and_shares": "within VASP's atomic spheres", "by_charge": {"+3": {"nearest_atoms_Å": {"O": [1.89, 1.89, 1.91, 1.98, 2.0, 2.02]}, "largest_move_of_a_host_atom_Å": 3.06, "the_cell's_moment_μB": 0, "highest_filled_orbital": {"eV": -0.07, "percent_on_the_guest": 0}, "lowest_empty_orbital": {"eV": 4.34, "percent_on_the_guest": 0}}, "+2": {"nearest_atoms_Å": {"O": [1.83, 1.91, 1.91, 1.99, 2.02, 2.03]}, "largest_move_of_a_host_atom_Å": 3.07, "percent_of_the_trapped_carrier_on_the_guest": 0}}}, "HSE06": {"moments_and_shares": "Hirshfeld's and Voronoi's, in our DFT code", "by_charge": {"+3": {"is_settled": false, "nearest_atoms_Å": {"O": [1.89, 1.9, 1.91, 1.98, 2.0, 2.02]}, "largest_move_of_a_host_atom_Å": 3.07, "the_cell's_moment_μB": 0, "highest_filled_orbital": {"eV": -0.09, "percent_on_the_guest": 0}, "lowest_empty_orbital": {"eV": 5.49, "percent_on_the_guest": 0}}, "+2": {"is_settled": false, "nearest_atoms_Å": {"O": [1.88, 1.9, 1.91, 1.98, 2.01, 2.02]}, "largest_move_of_a_host_atom_Å": 3.06, "the_cell's_moment_μB": 1, "moment_on_the_guest_μB": 0.0, "highest_filled_orbital": {"eV": 4.92, "percent_on_the_guest": 0}, "lowest_empty_orbital": {"eV": 5.49, "percent_on_the_guest": 0}}}}, "DD-RSH-CAM": {"moments_and_shares": "Hirshfeld's and Voronoi's, in our DFT code", "by_charge": {"+3": {"is_settled": false, "nearest_atoms_Å": {"O": [1.89, 1.89, 1.91, 1.96, 1.98, 2.0]}, "largest_move_of_a_host_atom_Å": 3.07, "the_cell's_moment_μB": 0, "highest_filled_orbital": {"eV": -0.08, "percent_on_the_guest": 0}, "lowest_empty_orbital": {"eV": 6.62, "percent_on_the_guest": 0}}, "+2": {"is_settled": false, "nearest_atoms_Å": {"O": [1.85, 1.91, 1.91, 1.97, 2.0, 2.01]}, "largest_move_of_a_host_atom_Å": 3.07, "the_cell's_moment_μB": 1, "moment_on_the_guest_μB": 0.01, "highest_filled_orbital": {"eV": 5.15, "percent_on_the_guest": 0}, "lowest_empty_orbital": {"eV": 6.64, "percent_on_the_guest": 0}}}}}, "structure": {"host": {"relaxed_in": "r²SCAN", "relaxed_by": "our DFT code", "cell": {"a": 5.137, "c": 13.801}, "sites": [["Li", "6a", 0, 0, 0], ["Ta", "6a", 0, 0, 0.2171], ["O", "18b", 0.0471, 0.3436, 0.286]], "starting_structure": "a measured one from the Crystallography Open Database"}, "defect_in_r²SCAN": {"supercell_vectors_Å": [[5.137, -8.898, 0.0], [-5.137, -8.898, 0.0], [-5.137, -2.966, -9.201]], "the_16_nearest_atoms_from_the_guest_by_charge_Å": {"+3": [["O", 1.71, 0.01, -0.8], ["O", -0.83, 1.5, -0.79], ["O", -0.91, -1.48, -0.8], ["O", 0.6, -1.34, 1.33], ["O", 0.87, 1.21, 1.34], ["O", -1.51, 0.12, 1.33], ["Ta", -0.01, 0.01, 2.88], ["Li", -2.6, -1.43, 0.52], ["Ta", -0.01, -3.02, 0.47], ["Ta", 2.64, 1.52, 0.5], ["Ta", -2.62, 1.56, 0.46], ["O", -3.16, 0.05, -0.86], ["O", 1.53, -2.79, -0.86], ["O", 1.69, 2.75, -0.85], ["Ta", 2.56, -1.47, -1.81], ["Ta", 0.06, 2.97, -1.81]], "+2": [["O", 1.66, 0.06, -0.77], ["O", -0.84, 1.51, -0.8], ["O", -0.92, -1.46, -0.81], ["O", 0.58, -1.34, 1.35], ["O", 0.85, 1.23, 1.35], ["O", -1.53, 0.12, 1.32], ["Ta", 0.0, 0.01, 2.87], ["Li", -2.6, -1.44, 0.51], ["Ta", 2.62, 1.49, 0.45], ["Ta", 0.02, -3.04, 0.42], ["Ta", -2.62, 1.56, 0.44], ["O", 1.5, -2.77, -0.81], ["O", -3.17, 0.05, -0.88], ["O", 1.69, 2.78, -0.88], ["Ta", 0.05, 2.97, -1.83], ["Ta", 2.61, -1.43, -1.88]]}}}, "notes": {"on all the methods": ["Charges from +3 to +1 were calculated, in a supercell of 80 atoms whose images lie 10.3 Å apart. There, at one mean-value k-point, away from Γ, VASP relaxed 26 defect structures with PBEsol, and then, with r²SCAN, the best at each charge that the defect held. A relaxation stops, often at its first step in the second functional, once it is predicted to gain under 4 meV more in the first or 8 meV in the second (16 after its first step), and that gain is counted. One that runs out of steps may have up to 50 meV left. The size correction (after Kumagai and Oba) uses a static permittivity of 34 to 39 by axis. Of the structures in PBEsol, 12 began from random places, at a charge of +3. Where PBEsol left other forms near the best there, the lowest few were relaxed in r²SCAN too. Last, two in PBEsol began from the best structure of a nearby charge. That stage found no clearly lower state that is counted.", "Only its likeliest places and some random ones were calculated, so a lower one may have been missed.", "A guest that takes a host atom's site, and leaves that atom between the others, can count as this defect too, but the search often misses such forms. The values aren't compared with those of the two as separate defects, which may cost less.", "At a charge of +3 and +2 it has in effect taken one Li's site in the first supercell, so the atom without a site is the host's.", "Only the nearest neighbours are listed, so longer bonds may be left out.", "Every value leaves out spin–orbit coupling, which in r²SCAN narrows the host's gap by 0.12 eV (3%).", "The host was relaxed with its symmetry kept. On a coarser k-mesh that both codes took, VASP's gap with the supercell's PAW files differs from our DFT code's in HSE06 by −0.098 eV (−1.8%), and in DD-RSH-CAM by −0.198 eV (−3.0%). The conduction-band bottom is set by our DFT code's gap, so depths below it from VASP's cells would change by as much against VASP's own.", "DD-RSH-CAM's share of exact exchange comes from the electronic permittivity in r²SCAN, and wasn't made self-consistent. Fitted to the screening in the random-phase approximation on r²SCAN's bands, its inverse range is 1.42 Å⁻¹.", "The search can still miss a lower structure. In 91 settled defects of a random sample, twelve further random starting structures at each charge that they held lowered the least energy at some Fermi level by over 0.1 eV in 11, in r²SCAN's first supercell. The median of those falls was 0.4 eV (17% of the gap), and the largest 1.9 eV. Counting unstable charges too, 27 of 424 states fell by over 0.1 eV. This record's values include no such further random structures.", "To scale any error here, 0.1 eV is 1.8% of this crystal's gap in HSE06. The tests and other runs of ours that the methods' notes cite mostly used earlier builds of the programs."], "on r²SCAN": ["Aligned by the mean electrostatic potential, HSE06's valence-band top lies 0.72 eV below r²SCAN's, and its conduction-band bottom 0.38 eV above r²SCAN's, whose gap is 4.33 eV with the supercell's settings. Unless it is said below, a deep level stays put while those edges move, so its depth changes by that edge's shift.", "With r²SCAN, VASP also relaxed the states that are stable or nearly so in a larger supercell, of 190 atoms whose images lie 13.7 Å apart, and corrected them likewise. That changed their energies by −0.02 eV at +3 and −0.06 eV at +2 with the electron trapped. The results include those changes, while the structures are the first cell's. Any other charge takes the change of the nearest one that was repeated without a trapped carrier. Counting from the valence-band top, the first cell alone gave (+3/+2) at 4.93 eV; (+2/+1) not settled; (+1/0) not settled.", "At the level (+3/+2) the electron is localised on a single Ta (one with 6 O neighbours), though it is at the point of spreading. Its energy is taken from the orbital that it fills, in the distorted cell with that orbital empty, since r²SCAN would spread it out, and moves with the conduction-band bottom from r²SCAN to HSE06. The level (+2/+1) isn't given: a further electron may well be held like the one before it, but this method can't show how deeply. It isn't known whether the defect can turn negative.", "At a charge of +3, it has 6 O at 1.89 to 2.02 Å, and one Li atom has moved 3.1 Å away from it. At a charge of +2 the defect has the localised electron. 55% of its orbital is on one Ta, with 24% in all on three more Ta nearby. The first Ta's 6 bonds to O, of 1.91 to 2.06 Å, change by between −0.01 and +0.11 Å.", "At a charge of +1 it or the atoms near it can rearrange, but the best such structure that was found misses being stable by 0.77 eV where it comes nearest: it has 3 O at 1.75 Å, and one Ta atom has moved 1.7 Å away from it.", "From its element at 0 K, whatever else that would form, it costs 1.71 eV less.", "At a charge of +2 the defect can capture a hole from the valence-band top, which frees 4.89 eV. The atoms then move, by 1.6 amu^½ Å in mass-weighted distance, and give 0.56 eV to phonons, so the emission peaks at 4.34 eV. That relaxation includes its change of −0.25 eV from the first supercell to the larger one in r²SCAN. Of the first supercell's 0.81 eV, 0.30 eV is the correction for the cell's size, mostly for the ions' polarisation beyond it. The motion and its forces are only those within the cell. By the forces that set off that motion, the phonons' mean energy is 88 meV, and so the Huang–Rhys factor is 6.3. That makes the band 0.52 eV wide at half its height in the cold, and 0.54 eV at 300 K. The two states' parabolas cross 8.5 eV up, which is the classical barrier to capture without light. Any error in HSE06's gap passes into these energies. Stiff modes rule the phonons' mean energy, so the Huang–Rhys factor is a lower bound. The hole is taken from its band's edge, though by this method it first traps itself in this crystal, by 0.79 eV, which would lower the zero-phonon line by as much. In our tests of an earlier version of this method in GaN, emission peaks were 0.15 to 0.9 eV too low, or 4 to 26% of its gap.", "Whether a charge more negative than +1 is stable isn't known, since that turns on an energy that this method can't give.", "These numbers aren't settled, and are only for information. With the Fermi level at the valence-band top, the formation energy came out at −1.01 eV or less at a charge of +1 and 4.42 eV or less at 0. A bound isn't a run's energy, but that of the next charge with a weakly bound carrier added.", "O₂ is taken as no richer than at 1000 K and 1 bar, and all else is at 0 K. With the Fermi level less than 3.76 eV above the valence-band top its energy is below zero, so it would form until it had pushed the Fermi level back.", "In such a compound of Ta, HSE06's gap may be too wide as well as too narrow, and the levels' depths err with it. The edges' error also passes into the formation energies of charged states, and of those with a shallow or localised carrier.", "The chemical potentials rest on energies at 0 K in r²SCAN, by our DFT code, of the elements, the host and any competing phases, each relaxed within its symmetry and searched for lower magnetic states in small cells. Those phases were picked from lists of known and predicted crystals by earlier calculations and learned potentials' estimates, so one may have been missed. Unmeasured cells that seem to be only the host with a little of the guest weren't counted.", "The potentials depend on a compound of which our lists have no measured structure. If it isn't really so stable, the defect would usually cost less."], "on HSE06": ["Our DFT code then relaxed the perfect cell and three of the defect's structures in HSE06, on the same lattice. The perfect cell's atoms moved by up to 0.02 Å, which gained 0.08 eV, and the defect's structures were given the same moves beforehand. The valence-band top and the gap of 5.43 eV are HSE06's by our DFT code for the crystal's own cell, whose atoms were relaxed likewise, but on a k-mesh and with its symmetry kept. That narrowed the gap by 0.01 eV.", "A carrier is widely spread in the hybrid. Such an electron's level is less sure.", "At each structure's end our DFT code searched for a lower electronic state, with the net spin free. The atoms were held in that search, so it can miss a state that is lower only once they have moved. For the states that count it found none more than 0.03 eV lower.", "With r²SCAN, VASP also relaxed the states that are stable or nearly so in a larger supercell, of 190 atoms whose images lie 13.7 Å apart, and corrected them likewise. That changed their energies by −0.02 eV at +3 and −0.06 eV at +2. HSE06 wasn't run in that cell, and its energies at those charges are given the same changes. Any other charge takes the change of the nearest one that was repeated without a trapped carrier. Where its own electron is spread and not trapped, that state takes the change of the one without it.", "As the Fermi level rises through the gap, the defect's charge seems to go from +3 to +2, then +1, then 0. (+3/+2) lies 5.10 eV above the valence-band top and 0.33 eV below the conduction-band bottom. (+2/+1) isn't settled: at a charge of +1, a further electron may well be held like the one before it, but this method can't show by how much. (+1/0) isn't settled: at a charge of +1, a further electron may well be held like the one before it, but this method can't show by how much. It isn't known whether the defect can turn negative.", "Counting from the valence-band top, the study from r²SCAN's energies, in HSE06's gap of 5.44 eV on r²SCAN's structure, has (+3/+2) at 4.89 eV; (+2/+1) not settled; (+1/0) not settled. That study's energy at a charge of +2 isn't plain r²SCAN's, whose self-interaction tends to spread a carrier. The trapped electron's energy is taken from its orbital, as calculated in the same structure without that carrier. Not all of that study's levels are settled.", "At a charge of +3, it has 6 O at 1.89 to 2.02 Å, and one Li atom has moved 3.1 Å away from it. At a charge of +2, with one unpaired electron and 78% of the atoms' spin on six Ta, it has 6 O at 1.88 to 2.02 Å, and one Li atom has moved 3.1 Å away from it.", "At a charge of +1 it can rearrange, but the best such structure that was found misses being stable by 0.56 eV where it comes nearest: it has 3 O at 1.76 Å, and one Ta atom has moved 1.7 Å away from it.", "The defect's own relaxation in HSE06 gained 0.01 eV at +3, 0.15 eV at +2 and 0.10 eV at +1. At a charge of +2 a carrier has a wide orbital, which in so small a cell gains up to 0.16 eV too much by exchange with itself, so it may be bound that much less. With self-interaction taken out, the study in r²SCAN traps an electron 0.55 eV from the conduction-band bottom, at a charge of +2. Methods can differ by half an eV or more on such a carrier, even on one structure.", "The following capture's numbers are only for information, and aren't settled, since a carrier has a wide orbital, which so small a cell confines. At a charge of +2 the defect can capture a hole from the valence-band top, which frees 5.10 eV. The atoms then move, by 1.4 amu^½ Å in mass-weighted distance, and give 0.42 eV to phonons, so the emission peaks at 4.68 eV. Of that relaxation, 0.26 eV is the correction for the cell's size, mostly for the ions' polarisation beyond it. The motion and its forces are only those within the cell. By the forces that set off that motion, the phonons' mean energy is 66 meV, and so the Huang–Rhys factor is 6.3. That makes the band 0.39 eV wide at half its height in the cold, and 0.42 eV at 300 K. The two states' parabolas cross 13.2 eV up, which is the classical barrier to capture without light. Any error in HSE06's gap passes into these energies.", "These further numbers aren't settled. By HSE06's own states, at +3, +2 and +1, (+2/+1) lies 0.49 eV inside the conduction band. The energy of so spread an electron depends on the cell. At its one k-point, the perfect crystal's lowest empty level lies 0.20 eV above the conduction-band bottom, and the electron gains up to 0.16 eV by exchange with itself.", "In such a compound of Ta, HSE06's gap may be too wide as well as too narrow, and the levels' depths err with it."], "on DD-RSH-CAM": ["Our DFT code then relaxed the perfect cell and three of the defect's structures in DD-RSH-CAM, on the same lattice. The perfect cell's atoms moved by up to 0.04 Å, which gained 0.30 eV, and the defect's structures were given the same moves beforehand. The valence-band top and the gap of 6.54 eV are DD-RSH-CAM's by our DFT code for the crystal's own cell, whose atoms were relaxed likewise, but on a k-mesh and with its symmetry kept. That narrowed the gap by 0.01 eV. DD-RSH-CAM's share of exact exchange falls from 100% at short range to 22% at long range, which is the inverse of the crystal's electronic permittivity, and is half way between at 0.3 Å. Where a band edge is made of d levels whose shell isn't full, DD-RSH-CAM's gap can be far too wide: by 1 to 3 eV in the monoxides from MnO to NiO (Liu et al., 2020, J. Phys.: Condens. Matter 32, 015502). In our tests it is 0.7 eV too wide in TiO₂, whose shell is empty, and in LiCoO₂, whose cobalt has no moment, it is 6.5 eV where HSE06 gives 4.2.", "At each structure's end our DFT code searched for a lower electronic state, with the net spin free. The atoms were held in that search, so it can miss a state that is lower only once they have moved. For the states that count it found none more than 0.03 eV lower.", "With r²SCAN, VASP also relaxed the states that are stable or nearly so in a larger supercell, of 190 atoms whose images lie 13.7 Å apart, and corrected them likewise. That changed their energies by −0.02 eV at +3 and −0.06 eV at +2. DD-RSH-CAM wasn't run in that cell, and its energies at those charges are given the same changes. Any other charge takes the change of the nearest one that was repeated without a trapped carrier. Where its own electron is spread and not trapped, that state takes the change of the one without it.", "As the Fermi level rises through the gap, the defect's charge seems to go from +3 to +2, then +1, then 0. (+3/+2) lies 5.82 eV above the valence-band top and 0.72 eV below the conduction-band bottom. (+2/+1) isn't settled: at a charge of +1, a further electron may well be held like the one before it, but this method can't show by how much. (+1/0) isn't settled: at a charge of +1, a further electron may well be held like the one before it, but this method can't show by how much. It isn't known whether the defect can turn negative.", "Counting from the valence-band top, the study from r²SCAN's energies, in HSE06's gap of 5.4 eV, has (+3/+2) at 4.89 eV; (+2/+1) not settled; (+1/0) not settled. That puts (+3/+2) 0.55 eV below HSE06's conduction-band bottom. That study's energy at a charge of +2 isn't plain r²SCAN's, whose self-interaction tends to spread a carrier. The trapped electron's energy is taken from its orbital, as calculated in the same structure without that carrier. Not all of that study's levels are settled.", "At a charge of +3, it has 6 O at 1.89 to 2.00 Å, and one Li atom has moved 3.1 Å away from it. At a charge of +2, with one unpaired electron and 57% of the atoms' spin on one Ta, it has 6 O at 1.85 to 2.01 Å, and one Li atom has moved 3.1 Å away from it.", "At a charge of +1 it can rearrange, but the best such structure that was found misses being stable by 0.15 eV where it comes nearest: it has 3 O at 1.74 Å, and one Ta atom has moved 1.7 Å away from it.", "The defect's own relaxation in DD-RSH-CAM gained 0.05 eV at +3, 0.11 eV at +2 and 0.16 eV at +1. With self-interaction taken out, the study in r²SCAN traps an electron 0.55 eV from the conduction-band bottom, at a charge of +2. Methods can differ by half an eV or more on such a carrier, even on one structure.", "At a charge of +2 the defect can capture a hole from the valence-band top, which frees 5.82 eV. The atoms then move, by 1.4 amu^½ Å in mass-weighted distance, and give 0.69 eV to phonons, so the emission peaks at 5.14 eV. Of that relaxation, 0.26 eV is the correction for the cell's size, mostly for the ions' polarisation beyond it. The motion and its forces are only those within the cell. By the forces that set off that motion, the phonons' mean energy is 95 meV, and so the Huang–Rhys factor is 7.3. That makes the band 0.60 eV wide at half its height in the cold, and 0.62 eV at 300 K. The two states' parabolas cross 9.6 eV up, which is the classical barrier to capture without light. Any error in DD-RSH-CAM's gap passes into these energies. Stiff modes rule the phonons' mean energy, so the Huang–Rhys factor is a lower bound. This hybrid's light, as it's calculated here, wasn't checked against measurement.", "These further numbers aren't settled. By DD-RSH-CAM's own states, at +3, +2 and +1, (+2/+1) lies 0.09 eV inside the conduction band."]}, "run_times": ["HSE06 single point, with a search for lower states, in our DFT code, 2 runs (80 to 81 atoms): 180 to 482 s each on 8 vCPUs (AMD EPYC).", "HSE06 relaxation, with a search for lower states, in our DFT code, 4 runs (80 to 81 atoms): 239 to 2,271 s each on 8 vCPUs (AMD EPYC, Intel Xeon).", "HSE06 band edges of the host in our DFT code (10 atoms): 16 s on 16 vCPUs (AMD EPYC).", "HSE06 relaxation of the host's own cell in our DFT code (10 atoms): 72 s on 8 vCPUs (Intel Xeon).", "HSE06 band edges of the host in our DFT code (10 atoms): 183 s on 8 vCPUs (Intel Xeon).", "DD-RSH-CAM single point, with a search for lower states, in our DFT code, 2 runs (80 to 81 atoms): 237 to 613 s each on 8 vCPUs (AMD EPYC).", "DD-RSH-CAM relaxation, with a search for lower states, in our DFT code, 4 runs (80 to 81 atoms): 610 to 2,067 s each on 8 vCPUs (AMD EPYC).", "DD-RSH-CAM band edges of the host in our DFT code (10 atoms): 32 s on 16 vCPUs (AMD EPYC).", "DD-RSH-CAM relaxation of the host's own cell in our DFT code (10 atoms): 115 s on 8 vCPUs (AMD EPYC).", "DD-RSH-CAM band edges of the host in our DFT code (10 atoms): 120 s on 8 vCPUs (AMD EPYC).", "HSE06 single point of a reference in our DFT code (1 atoms): 11 s on 8 vCPUs (AMD EPYC).", "r²SCAN single point, with a search for lower states, in our DFT code, 3 runs (80 to 81 atoms): 51 to 76 s each on 8 vCPUs (AMD EPYC, Intel Xeon).", "r²SCAN single point of a reference in our DFT code (1 atoms): 3 s on 8 vCPUs (AMD EPYC)."]}